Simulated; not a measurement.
{"formula": "La3Ru4P4", "space_group": "Immm", "property": "orbital make-up of the electronic states", "method": {"name": "r²SCAN, with Löwdin's projections of the states", "program": "our DFT code", "known_error": "In our tests on 61 crystals, our DFT code and VASP agreed within 0.05 eV on a centre and 1 point on a share nine times in ten, but another choice of orbitals often changes a share by 10 to 60% of itself, and typically moves a centre by 0.1 eV, or by 0.3 for an early metal's d and 0.7 for a metal's p."}, "notes": ["Our DFT code projects the states on free atoms' orbitals, made orthogonal by Löwdin's method, and our own script averages over energy, so counts and shares are approximate.", "A shell's centre is the mean energy of the middle 80% of its filled states, over all its element's atoms, and its marks are the means around their 10% and 90% points. Its count includes its share of the bonds, so a formally empty shell has one too.", "Energies are from the Fermi level, and states are counted down to −12 eV, or −17 for La 5d and P 3p. A shell may have gaps between its marks, so its centre is a mean and needn't be a level. Weight in a distant band can pull a mark far out, and the centre too.", "Densities of states are of both spins, and are converged to about 5%, except beside narrow peaks and in dips. Those at the Fermi level are averaged over about 0.1 eV, so beside a steep edge they take in its tail.", "The rest of the states lies in shells that aren't named, such as most elements' outer s, or in no orbital, as between the atoms. Most metals' empty p shells aren't projected on, so their neighbours' counts and shares take in part of that weight.", "The d shell of La is wide enough to take in part of the neighbours' states, so its weight in the filled states and at the Fermi level can be too high.", "The f shell of La is empty in the free atom, so its count is mixed in from other states, and its weight in the filled states and at the Fermi level depends much on the projection."], "structure": {"cell": {"a": 4.095, "b": 4.165, "c": 23.98}, "sites": [["La", "2a", 0, 0, 0], ["La", "4j", 0.5, 0, 0.1435], ["Ru", "4i", 0, 0, 0.2493], ["Ru", "4j", 0.5, 0, 0.4004], ["P", "4i", 0, 0, 0.4491], ["P", "4j", 0.5, 0, 0.2993]], "relaxed_in": "r²SCAN", "starting_structure": "a calculated one from the Open Quantum Materials Database"}, "values": {"filled_shells": {"La 5d": {"electrons_per_atom": 2.1, "centre_eV": -2.79, "lower_mark_eV": null, "upper_mark_eV": -0.5}, "La 4f": {"electrons_per_atom": 0.2, "centre_eV": -1.73, "lower_mark_eV": -5.0, "upper_mark_eV": -0.3}, "Ru 4d": {"electrons_per_atom": 7.5, "centre_eV": -2.36, "lower_mark_eV": -5.2, "upper_mark_eV": -0.7}, "P 3p": {"electrons_per_atom": 3.4, "centre_eV": -4.34, "lower_mark_eV": -6.2, "upper_mark_eV": -1.5}}, "states_at_the_fermi_level_per_eV_per_atom": 0.67, "mean_states_per_eV_per_atom_in_ranges_from_the_fermi_level": {"−1.5 to 0 eV": 0.89, "−0.3 to 0 eV": 0.6, "0 to 0.3 eV": 0.49, "0 to 1.5 eV": 0.54}, "shares_at_the_fermi_level_percent": {"Ru 4d": 46, "La 5d": 22, "P 3p": 19, "La 4f": 4, "the rest": 8}, "states_at_the_fermi_level_per_eV_per_atom_of_its_element": {"La 5d": 0.54, "La 4f": 0.11, "Ru 4d": 0.85, "P 3p": 0.34}}, "ground_state": {"method": "r²SCAN", "program": "our DFT code", "energy_above_hull_meV_per_atom": 91, "magnetic_order": "none"}, "notes_on_the_results": {"notes": ["Part of La 5d lies far down, among the s bands, which pull its lower mark down to −8.6 eV, so that isn't given as a value.", "Within 1.5 eV of the Fermi level the density of states, per eV and atom and averaged over about 0.1 eV, is highest (1.28) at the lower end of that range. Within 1.5 eV of the Fermi level it is lowest (0.36) at +1.05 eV."]}, "run_times": {"this_property": ["Our DFT code, r²SCAN single point with density of states (11 atoms, 9×9×9 k-mesh, 16×16×16 k-mesh for the density of states): 60 s on 16 vCPUs (AMD EPYC)."]}}